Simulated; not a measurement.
{"formula": "Na2C2O4", "space_group": "P2_1/c", "property": "elastic stiffness", "method": {"name": "r²SCAN, from the stresses under strains of about 1% with the atoms relaxed, at 0 K", "program": "dft", "known_error": "In our tests of r²SCAN on semiconductors and insulators without moments, the bulk modulus was typically 6% from the measured one (167 crystals), and the shear modulus 4%, mostly too high (57)."}, "notes": ["The constants are the independent ones, in Voigt's notation, with x along a and y in the plane of a and b.", "The first three moduli are a polycrystal's, as Hill's means of Reuss's and Voigt's bounds, and they give the sound speeds and the Debye temperature. The hydrostatic bulk modulus is a single crystal's, in the limit of zero pressure. The minimum conductivity is Cahill's estimate of what vibrations alone would carry in the same solid fully disordered, at high temperature, and isn't the crystal's.", "An elastically stable crystal can still have unstable vibrations.", "The remaining notes are on the crystal's structure and ground state.", "The gap in r²SCAN is typically 20 to 30% too narrow, by our tests."], "caution": "The crystal's structure or ground state is in some doubt; see the notes after the results.", "structure": {"cell": {"a": 3.435, "b": 5.245, "c": 10.347, "beta": 92.44}, "sites": [["Na", "4e", 0.2005, 0.0565, 0.1439], ["C", "4e", 0.3851, 0.0429, 0.4361], ["O", "4e", 0.2752, 0.2292, 0.9301], ["O", "4e", 0.3276, 0.6224, 0.8496]], "relaxed_in": "r²SCAN", "starting_structure": "a measured one from the Crystallography Open Database"}, "values": {"bulk_modulus_GPa": 42.7, "shear_modulus_GPa": 20.2, "young_modulus_GPa": 52.3, "poisson_ratio": 0.3, "elastically_stable": true, "elastic_constants_GPa": {"C11": 52.3, "C12": 37.3, "C13": 24.4, "C22": 114, "C23": 24.5, "C33": 78.1, "C44": 22.2, "C55": 17.0, "C66": 17.5, "C15": 2.3, "C25": 2.9, "C35": 14.5, "C46": 1.0}, "density_g_per_cm3": 2.39, "hydrostatic_bulk_modulus_GPa": 39.1, "bulk_modulus_bounds_GPa": [39.1, 46.3], "shear_modulus_bounds_GPa": [18.5, 21.9], "universal_anisotropy_index": 1.1, "bulk_over_shear_modulus": 2.12, "young_moduli_along_x_y_z_GPa": [36.2, 86.3, 55.6], "linear_compressibilities_along_x_y_z_per_TPa": [13.1, 2.64, 9.85], "longitudinal_sound_speed_km_per_s": 5.4, "transverse_sound_speed_km_per_s": 2.91, "mean_sound_speed_km_per_s": 3.24, "debye_temperature_K": 426, "minimum_lattice_thermal_conductivity_W_per_m_K": 1.2}, "ground_state": {"method": "r²SCAN", "program": "dft", "energy_above_hull_meV_per_atom": 22, "magnetic_order": "none"}, "notes_on_the_results": {"notes": ["The remaining notes are on the crystal's structure and ground state.", "Learned potentials relaxed some other structures of this formula and put them higher, and DFT didn't calculate them, so one may still be lower."]}, "run_times": {"this_property": ["r²SCAN relaxation in a fixed cell for the elastic constants, 9 runs (16 atoms, 96 k-points): from 10 s (6 steps) to 21 s (5 steps) on 16 vCPUs (AMD EPYC), summing to 2.2 min."]}}